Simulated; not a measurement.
{"formula": "Ag2CuSnSe4", "space_group": "I-4", "property": "surface energy and work function", "of": {"face": "(0 0 1)", "terminations": ["half a plane of Se, with AgCu at 1.33 Å beneath it as cut", "half a plane of Se, with AgSn at 1.50 Å beneath it as cut"]}, "method": {"name": "r²SCAN+rVV10 on a slab", "program": "dft", "known_error": "In our r²SCAN tests, work functions were 0.2 eV too low on average and up to 0.7 (37 faces of 16 crystals), and five elements' mean surface energies within 21% of measurement; compounds' are untested."}, "notes": ["The surface stress is rough: in our test on one face of a metal, it went from 0.8 to 1.9 N/m with the mesh and the thickness.", "The cut leaves half of one plane on each side, and a face that ends in a whole plane can have very different values.", "The cut breaks 5.7 Ag–Se (2.61 Å), 2.8 Cu–Se (2.37 Å) and 2.8 Sn–Se (2.57 Å) bonds per nm², for the two new faces together.", "The slab's two sides differ, so its energy and stress are their means, and any pair of numbers is in the order of the terminations.", "The slab is bare and stoichiometric. A learned potential (PET-OMat) chose its cut and starting positions, from which r²SCAN+rVV10 relaxed it, with its middle held. A reconstruction may have been missed, and no other thickness was tried.", "The values leave out spin–orbit coupling."], "caution": "Some of these results are doubtful; see the notes after them.", "values": {"mean_surface_energy_J_per_m2": 0.64, "work_function_eV": [5.39, 5.81], "mean_tensile_surface_stress_averaged_over_directions_N_per_m": 0.4, "outer_atoms_move_out_from_slab_middle_A": [{"Se": {"least": 0.06, "greatest": 0.32}}, {"Se": {"least": -0.16, "greatest": 0.09}}]}, "structure": {"cell": {"a": 5.938, "c": 11.357}, "sites": [["Ag", "2a", 0, 0, 0], ["Ag", "2c", 0, 0.5, 0.25], ["Cu", "2b", 0, 0, 0.5], ["Sn", "2d", 0, 0.5, 0.75], ["Se", "8g", 0.2306, 0.2366, 0.6176]], "relaxed_in": "r²SCAN+rVV10", "starting_structure": "a calculated one from the Alexandria database", "slab": {"atoms": 48, "thickness_A": 17.0, "surface_cell": {"a": 5.94, "b": 11.88, "gamma": 90.0}}}, "ground_state": {"method": "r²SCAN+rVV10", "program": "dft", "energy_above_hull_meV_per_atom": 27, "magnetic_order": "none"}, "notes_on_the_results": {"notes": ["Relaxing forms new Se–Se bonds of 2.38 Å.", "It moves Sn atoms by up to 1.5 Å, so the values are of a face that has rearranged, and may no longer end as it was cut.", "Another cut of this face gives 0.54 J/m², as the mean of its two sides.", "Another cut of this face gives 0.59 J/m², as the mean of its two sides."]}, "run_times": {"this_property": ["The learned potential PET-OMat, first guess at the structure, which DFT may not use (8 atoms): 25 s on 4 vCPUs (AMD EPYC).", "The learned potential PET-OMat, screening and relaxations of candidate slabs, 3 runs (at most 112 atoms): from 72 s (1 face) to 6.3 min (14 faces) on 16 vCPUs, summing to 9.9 min.", "r²SCAN+rVV10 relaxation in a fixed cell, 7 runs (cell with vacuum): from 65 s (24 atoms, 36 k-points, 6 steps) to 10 min (48 atoms, 25 k-points, 7 steps) on 16 vCPUs, summing to 30 min.", "r²SCAN+rVV10 single point, 12 runs: from 48 s (8 atoms, 1,024 k-points) to 7.4 min (48 atoms, 50 k-points, cell with vacuum) on 16 vCPUs, summing to 25 min.", "Together these used 17 vCPU-hours.", "These runs were for 7 cuts of its faces together."]}}